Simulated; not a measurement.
{"formula": "Cs2SeS", "space_group": "P2_1/c", "property": "electric field gradients and quadrupole couplings", "method": {"name": "r²SCAN+rVV10", "program": "dft", "known_error": "In our tests on 74 crystals, 83 quadrupole couplings of various elements lay typically 10% from the measured ones, and within 25% four times in five, though small ones can be far off."}, "notes": ["The gradients are for atoms at rest. Vzz is the tensor's principal value of largest size. A coupling is the size of eQVzz/h, for the isotope's tabulated quadrupole moment Q (Stone, IAEA, INDC(NDS)-0833, 2021). A site's number counts its element's sites in the structure's order.", "The remaining notes are on the crystal's structure and ground state.", "The gap in r²SCAN+rVV10 is typically 20 to 30% too narrow, by our tests."], "caution": "Some of these results are doubtful; see the notes after them.", "structure": {"cell": {"a": 8.595, "b": 5.982, "c": 12.328, "beta": 95.68}, "sites": [["Cs", "4e", -0.0009, 0.2188, 0.1195], ["Cs", "4e", 0.4324, 0.5326, 0.8483], ["Se", "4e", 0.3475, 0.549, 0.5541], ["S", "4e", 0.1929, 0.7117, 0.1404]], "relaxed_in": "r²SCAN+rVV10", "starting_structure": "a calculated one from the Alexandria database"}, "values": {"sites": {"Cs1": {"Vzz_1e21_V_per_m2": -5.1, "asymmetry": 0.5, "isotope": "133Cs", "quadrupole_coupling_size_MHz": 0.423, "highest_NQR_line_MHz": 0.088}, "Cs2": {"Vzz_1e21_V_per_m2": -7.96, "asymmetry": 0.86, "isotope": "133Cs", "quadrupole_coupling_size_MHz": 0.66, "highest_NQR_line_MHz": 0.13}, "Se": {"Vzz_1e21_V_per_m2": 64.8, "asymmetry": 0.07}, "S": {"Vzz_1e21_V_per_m2": 23.6, "asymmetry": 0.07, "Vzz_axis": "towards a neighbouring Se", "isotope": "33S", "quadrupole_coupling_size_MHz": 39.5, "highest_NQR_line_MHz": 19.8}}}, "ground_state": {"method": "r²SCAN+rVV10", "program": "dft", "energy_above_hull_meV_per_atom": 39, "magnetic_order": "none"}, "notes_on_the_results": {"notes": ["Among the atoms of S, Vzz lies along 2 different directions.", "By Löwdin's projections, S's p orbital along the axis of Vzz holds 1.12 electrons, and the two across it 1.71 each on average. These counts move charge from anions to cations, so they compare only between sites with like neighbours, and to about 0.03 electron. In our tests such counts followed large changes of a gradient, but not always those of about 10%.", "Where the asymmetry is near 1, Vzz's sign and axis say little.", "The remaining notes are on the crystal's structure and ground state.", "The crystal's relaxation moved far from the starting structure."]}, "run_times": {"this_property": ["r²SCAN+rVV10 single point with electric field gradients (16 atoms, 60 k-points): 14 s on 16 vCPUs (Intel Xeon).", "r²SCAN+rVV10 single point (16 atoms, 60 k-points): 28 s on 16 vCPUs (Intel Xeon).", "Together these used 11 vCPU-minutes."]}}